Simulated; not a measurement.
{"formula": "RbKCO3", "space_group": "C2/c", "property": "elastic stiffness", "method": {"name": "r²SCAN, from the stresses under strains of about 1% with the atoms relaxed, at 0 K", "program": "dft", "known_error": "In our tests of r²SCAN on semiconductors and insulators without moments, the bulk modulus was typically 6% from the measured one (167 crystals), and the shear modulus 4%, mostly too high (57)."}, "notes": ["The constants are the independent ones, in Voigt's notation, with x along a and y in the plane of a and b.", "The remaining notes are on the crystal's structure and ground state.", "The gap in r²SCAN is typically 20 to 30% too narrow, by our tests."], "structure": {"cell": {"a": 5.828, "b": 10.193, "c": 6.679, "beta": 97.56}, "sites": [["Rb", "4e", 0, 0.332, 0.25], ["K", "4a", 0, 0, 0], ["C", "4e", 0, 0.6654, 0.25], ["O", "4e", 0, 0.7922, 0.25], ["O", "8f", 0.1787, 0.3978, 0.705]], "relaxed_in": "r²SCAN", "starting_structure": "a calculated one, made by putting other elements into a structure from the Materials Project or the Crystallography Open Database and relaxing it with the learned potential PET-OMat"}, "values": {"bulk_modulus_GPa": null, "shear_modulus_GPa": null, "young_modulus_GPa": null, "poisson_ratio": null, "elastically_stable": false, "elastic_constants_GPa": {"C11": 83.3, "C12": 29.5, "C13": 22.0, "C22": 82.9, "C23": 20.5, "C33": 41.3, "C44": -1.7, "C55": 11.9, "C66": 27.0, "C15": -10.9, "C25": -3.9, "C35": -1.4, "C46": -3.7}, "density_g_per_cm3": 3.12}, "ground_state": {"method": "r²SCAN", "program": "dft", "energy_above_hull_meV_per_atom": 0, "magnetic_order": "none"}, "notes_on_the_results": {"notes": ["The crystal is mechanically unstable, and has no moduli: a strain in the proportions ε₄ = 1, ε₆ = 0.1 lowers its energy."]}, "run_times": {"this_property": ["r²SCAN relaxation in a fixed cell for the elastic constants, 9 runs (12 atoms, 100 k-points): from 8 s (2 steps) to 19 s (4 steps) on 16 vCPUs (Intel Xeon), summing to 1.8 min."]}}